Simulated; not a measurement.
{"formula": "IO2F", "space_group": "P2_12_12_1", "property": "electric field gradients and quadrupole couplings", "method": {"name": "r²SCAN+rVV10", "program": "dft", "known_error": "In our tests on 74 crystals, 83 quadrupole couplings of various elements lay typically 10% from the measured ones, and within 25% four times in five, though small ones can be far off."}, "notes": ["The gradients are for atoms at rest. Vzz is the tensor's principal value of largest size. A coupling is the size of eQVzz/h, for the isotope's tabulated quadrupole moment Q (Stone, IAEA, INDC(NDS)-0833, 2021). A site's number counts its element's sites in the structure's order.", "Spin–orbit coupling is left out, which can move the gradients at and beside I. In our tests it moved some heavy elements' by next to nothing, and Bi's in Bi₂Se₃ by over half.", "The remaining notes are on the crystal's structure and ground state.", "The gap of a halide in r²SCAN+rVV10 is typically 25 to 35% too narrow, by our tests.", "With spin–orbit coupling a gap in r²SCAN+rVV10 is usually too narrow, so it needn't be nearer the real one than the gap without."], "structure": {"cell": {"a": 5.341, "b": 5.613, "c": 7.572}, "sites": [["I", "4a", 0.2092, 0.1071, 0.1677], ["O", "4a", 0.0696, 0.4479, 0.2567], ["O", "4a", 0.1031, 0.1682, 0.9488], ["F", "4a", 0.1313, 0.1793, 0.5808]], "relaxed_in": "r²SCAN+rVV10", "starting_structure": "a measured one from the Crystallography Open Database"}, "values": {"sites": {"I": {"Vzz_1e21_V_per_m2": -65.2, "asymmetry": 0.63, "Vzz_axis": "at 37° to its shortest bond (to O)", "isotope": "127I", "quadrupole_coupling_size_MHz": 1085, "highest_NQR_line_MHz": 305}, "O1": {"Vzz_1e21_V_per_m2": 16.4, "asymmetry": 0.35, "isotope": "17O", "quadrupole_coupling_size_MHz": 10.2, "highest_NQR_line_MHz": 2.98}, "O2": {"Vzz_1e21_V_per_m2": 15.5, "asymmetry": 0.27, "isotope": "17O", "quadrupole_coupling_size_MHz": 9.6, "highest_NQR_line_MHz": 2.84}, "F": {"Vzz_1e21_V_per_m2": 16.6, "asymmetry": 0.04}}}, "ground_state": {"method": "r²SCAN+rVV10", "program": "dft", "energy_above_hull_meV_per_atom": 0, "magnetic_order": "none"}, "notes_on_the_results": {"notes": ["By Löwdin's projections, I's p orbital along the axis of Vzz holds 1.07 electrons, and the two across it 0.80 each on average. These counts move charge from anions to cations, so they compare only between sites with like neighbours, and to about 0.03 electron. In our tests such counts followed large changes of a gradient, but not always those of about 10%.", "The remaining notes are on the crystal's structure and ground state.", "An estimate puts this formula's other structure higher. It rests on a stored DFT result in the DFT code's r²SCAN, shifted by a fit to the scale of the DFT code's r²SCAN+rVV10. Only the shift depends on a structure that a learned potential relaxed."]}, "run_times": {"this_property": ["r²SCAN+rVV10 single point with electric field gradients (16 atoms, 180 k-points): 30 s on 4 vCPUs (AMD EPYC).", "r²SCAN+rVV10 single point (16 atoms, 180 k-points): 41 s on 4 vCPUs (AMD EPYC).", "Together these used 4.7 vCPU-minutes."]}}